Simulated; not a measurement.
{"formula": "SrTiO3", "space_group": "Pm-3m", "property": "a dopant's or impurity's charge states, levels and formation energy", "of": {"defect": "interstitial Na"}, "series": ["Guests between the atoms in SrTiO3 (Pm-3m)", "Na between the atoms in different crystals"], "results": {"r²SCAN": {"method": {"name": "r²SCAN supercell at one k-point, searched from several starting structures in PBEsol, corrected for its size, and set against HSE06's band edges, with the energies of the states that are stable or nearly so from a larger supercell of 130 atoms", "program": "VASP 6.6.1 for the supercells and the alignment of the band edges, and our DFT code for the host's permittivities, gap in HSE06 and competing phases, with our own scripts for the search, the relaxations and the size correction", "known_error": "As it's run here, against 10 measured levels of interstitials (all in Si or Ge), this method was 0.08 eV off on average, or 7% of the gap (18% at worst), where guessing mid-gap is 27% off. Any that it didn't find in the gap (2) count as at its edge. That passed our mark. The tests of the method as it's run here weren't blind: the calculation, and our rules for which values count, were refined after results on those cases had been seen, though nothing was fitted to them. Formation energies were checked only for 8 interstitial 3d metals in Si, and were 0.43 eV (16%) from measured ones on average, and mostly too low.", "formation_energies": "They are VASP's, all lowered by 0.02 eV, which is our DFT code's difference from it on single points at a charge of +1, each with its own elements. That is because VASP's PAW files here are lighter."}, "values": {"host_band_gap_in_HSE06_eV": 3.33, "stable_charges": [1, 0], "transition_levels": [{"charges": "+1/0", "rests_on": "a hydrogen-like model with r²SCAN's band mass", "above_valence_band_eV": 3.33, "below_conduction_band_eV": 0.0, "kind": "shallow donor"}], "formation_energy_with_fermi_level_at_valence_band_top_eV": {"+1": -0.06, "0": 3.27}, "formation_energy_with_fermi_level_in_mid_gap_eV": 1.61, "growth_for_these_energies": {"favours_the_defect": "most", "chemical_potentials_from_elements_at_0_K_eV": {"Na": 0.0}, "in_equilibrium_with": ["elemental Na"]}}, "bader_charges": {"method": "Bader's partition of r²SCAN's density in our DFT code, on VASP's structures and spins, in units of e. They are usually much smaller than formal charges.", "by_the_cell's_charge": {"+1": {"guest": 0.82, "nearest_neighbours": [{"element": "Sr", "count": 2, "mean_charge": 1.58, "in_the_perfect_crystal": 1.63}, {"element": "O", "count": 4, "mean_charge": -1.35, "in_the_perfect_crystal": -1.32}]}}}, "second_code": {"method": "Our DFT code repeated the stable states in r²SCAN as single points on VASP's structures and spins, with its own PAW files and its own energies of the elements. It then searched each for a lower electronic state, with the spin free and the atoms held. The structures, the band edges, any change in a larger supercell and any hydrogen-like estimate are taken from the first calculation, so those aren't checked.", "formation_energy_from_the_elements_in_mid_gap": {"VASP_eV": 1.63, "dft_eV": 1.61, "difference_as_percent": -1.2}, "search_by_charge": {"+1": "It found no state more than 0.05 eV lower."}}}, "HSE06": {"method": {"name": "HSE06 supercell at one k-point, with the atoms relaxed from where r²SCAN left them after a search in PBEsol, and corrected for its size, with r²SCAN's changes of energy in a larger supercell of 130 atoms", "program": "Our DFT code, after the semilocal runs in VASP 6.6.1, with our own scripts for the search, the relaxations and the size correction", "known_error": "As it's run here, against 9 measured levels of interstitials (all in Si or Ge), this method was 0.13 eV off on average, or 12% of the gap (28% at worst), where guessing mid-gap is 26% off. Any that it didn't find in the gap (2) count as at its edge. That missed our pass mark, since it lacked over a fifth of the levels. It gave no value for 1 more. The tests of the method as it's run here weren't blind: the calculation, and our rules for which values count, were refined after results on those cases had been seen, though nothing was fitted to them."}, "values": {"host_band_gap_eV": 3.33, "stable_charges": [1, 0], "transition_levels": [{"charges": "+1/0", "rests_on": "a hydrogen-like model with r²SCAN's band mass", "above_valence_band_eV": 3.33, "below_conduction_band_eV": 0.0, "kind": "shallow donor"}]}}, "DD-RSH-CAM": {"method": {"name": "DD-RSH-CAM supercell at one k-point, with the atoms relaxed from where r²SCAN left them after a search in PBEsol, and corrected for its size, with r²SCAN's changes of energy in a larger supercell of 130 atoms", "program": "Our DFT code, after the semilocal runs in VASP 6.6.1, with our own scripts for the search, the relaxations and the size correction", "known_error": "As it's run here, against 9 measured levels of interstitials (all in Si or Ge), this method was 0.23 eV off on average, or 20% of the gap (54% at worst), and mostly too high, where guessing mid-gap is 26% off. Any that it didn't find in the gap (2) count as at its edge. That missed our pass mark, since it lacked over a fifth of the levels. It gave no value for 1 more. The tests of the method as it's run here weren't blind: the calculation, and our rules for which values count, were refined after results on those cases had been seen, though nothing was fitted to them."}, "values": {"host_band_gap_eV": 4.27, "stable_charges": [1, 0], "transition_levels": [{"charges": "+1/0", "rests_on": "a hydrogen-like model with r²SCAN's band mass", "above_valence_band_eV": 4.27, "below_conduction_band_eV": 0.0, "kind": "shallow donor"}]}}}, "agreement": "The functionals r²SCAN, HSE06 and DD-RSH-CAM agree that this defect can turn positive (a donor level), and that it is stable at a charge of +1 and 0. A level counts here however deep it is, and needn't dope the crystal. The one level that can be compared is (+1/0): r²SCAN, HSE06 and DD-RSH-CAM make it shallow by the same hydrogen-like model, and differ by under 1% of the gap. These results aren't independent: the hybrids start from r²SCAN's structures and spins, or from each other's, and try no other charge, and r²SCAN takes HSE06's band edges.", "formation_energy_from_the_elements_in_mid_gap": {"about": "The guest comes from its element at 0 K, and any atom that it replaces returns to its own, so no compound limits their chemical potentials. The Fermi level is in the middle of HSE06's gap, and each method has its own lowest charge there. The elements have r²SCAN's structures and magnetic orders in each method, but for weak moments and moves worth under 0.05 eV, and any change that r²SCAN found in a larger supercell is added in each. Unless it's noted otherwise, the r²SCAN and rev-vdW-DF2 values are VASP's, shifted by our DFT code's difference from it on single points in r²SCAN. The HSE06 value comes from the same code and supercells as its levels, with no dispersion forces. The rev-vdW-DF2 value comes from single points in VASP on r²SCAN's structures and spins, at each charge within 0.5 eV of the lowest in r²SCAN. HSE06's and rev-vdW-DF2's formation energies haven't been checked against measurements.", "r²SCAN": {"program": "VASP, shifted towards our DFT code", "charge": 1, "energy_eV": 1.61}, "HSE06": {"program": "our DFT code", "charge": 1, "energy_eV": 1.72, "by_charge_with_fermi_level_at_valence_band_top_eV": {"+1": 0.05}}, "rev-vdW-DF2": {"program": "VASP, shifted towards our DFT code", "charge": 1, "energy_eV": 1.8}, "agreement": {"on_the_sign": "they agree", "spread_eV": 0.19, "spread_as_percent_of_the_mean_size": 11}}, "explaining_quantities": {"about": "These are for the first supercell, and the charges that came out stable, except those whose energy is only an estimate. Each functional relaxes from the last one's structure, and stops once it's predicted to gain under 8 meV more (16 in r²SCAN, after its first step), so distances may be a few hundredths of an Å off its own minimum, or still the last one's. One k-point can split bonds that should be equal, by as much as 6% for a soft centre in a narrow gap, and so a splitting of that size doesn't show a real distortion. A guest's move off its site may be false too. Orbitals are Kohn–Sham ones at the supercell's one k-point, which misses the band edges, and count from that functional's own valence-band top with no correction for the cell's charge, so they aren't transition levels. The nearest atoms needn't all be bonded.", "host_band_edges_on_r²SCAN's_structure_with_the_mean_potentials_aligned": {"r²SCAN": {"valence_band_top_eV": 0.0, "conduction_band_bottom_eV": 2.24}, "HSE06": {"valence_band_top_eV": -0.7, "conduction_band_bottom_eV": 2.63}}, "r²SCAN": {"moments_and_shares": "within VASP's atomic spheres", "by_charge": {"+1": {"nearest_atoms_Å": {"O": [2.07, 2.07, 2.08, 2.08], "Sr": [2.4, 2.45]}, "largest_move_of_a_host_atom_Å": 0.51, "the_cell's_moment_μB": 0, "highest_filled_orbital": {"eV": -0.2, "percent_on_the_guest": 0}, "lowest_empty_orbital": {"eV": 2.6, "percent_on_the_guest": 0}}}}, "HSE06": {"moments_and_shares": "Hirshfeld's and Voronoi's, in our DFT code", "by_charge": {"+1": {"nearest_atoms_Å": {"O": [2.06, 2.07, 2.07, 2.07], "Sr": [2.44, 2.48]}, "largest_move_of_a_host_atom_Å": 0.54, "the_cell's_moment_μB": 0, "highest_filled_orbital": {"eV": -0.21, "percent_on_the_guest": 0}, "lowest_empty_orbital": {"eV": 3.73, "percent_on_the_guest": 0}}}}, "DD-RSH-CAM": {"moments_and_shares": "Hirshfeld's and Voronoi's, in our DFT code", "by_charge": {"+1": {"nearest_atoms_Å": {"O": [2.05, 2.06, 2.06, 2.06], "Sr": [2.44, 2.48]}, "largest_move_of_a_host_atom_Å": 0.54, "the_cell's_moment_μB": 0, "highest_filled_orbital": {"eV": -0.22, "percent_on_the_guest": 0}, "lowest_empty_orbital": {"eV": 4.67, "percent_on_the_guest": 0}}}}}, "structure": {"host": {"relaxed_in": "r²SCAN", "relaxed_by": "our DFT code", "cell": {"a": 3.907}, "sites": [["Sr", "1a", 0, 0, 0], ["Ti", "1b", 0.5, 0.5, 0.5], ["O", "3c", 0, 0.5, 0.5]], "starting_structure": "a measured one from the Crystallography Open Database"}, "defect_in_r²SCAN": {"supercell_vectors_Å": [[3.907, 7.813, 3.907], [3.907, 3.907, -7.813], [-3.907, 7.813, -3.907]], "the_16_nearest_atoms_from_the_guest_by_charge_Å": {"+1": [["O", 0.09, 0.0, 2.06], ["O", 0.06, 0.0, -2.07], ["O", 0.04, 2.08, -0.01], ["O", 0.11, -2.07, 0.0], ["Sr", -2.4, -0.03, -0.03], ["Sr", 2.45, 0.02, 0.02], ["Ti", 0.07, 1.97, 1.98], ["Ti", 0.05, -1.97, -1.98], ["Ti", 0.07, -1.99, 1.98], ["Ti", 0.06, 1.99, -1.98], ["O", -1.91, -1.93, 1.86], ["O", -1.91, -1.92, -1.87], ["O", -1.89, 1.92, 1.93], ["O", -1.91, 1.93, -1.98], ["O", 2.03, 1.93, 1.89], ["O", 2.03, 1.94, -1.88]]}}}, "notes": {"on all the methods": ["The perfect crystal gains by a distortion that a defect or a carrier set off in another calculation, so it is probably unstable at 0 K. These numbers count from the undistorted form, and a state whose cell has taken up that distortion comes out too low.", "Charges from +1 to −1 were calculated, in a supercell of 60 atoms whose images lie 9.6 Å apart. There, at one mean-value k-point, away from Γ, VASP relaxed ten defect structures with PBEsol, and then, with r²SCAN, the best at each charge that the defect held. A relaxation stops, often at its first step in the second functional, once it is predicted to gain under 4 meV more in the first or 8 meV in the second (16 after its first step), and that gain is counted. One that runs out of steps may have up to 50 meV left. The size correction (after Kumagai and Oba) uses a static permittivity taken as over 200. In our DFT code's perturbation theory with r²SCAN a polar vibration is imaginary, at 91i cm⁻¹, so the crystal has no static permittivity of its own, and that vibration is taken as real and very soft. Of the structures in PBEsol, 4 began from random places, at a charge of +1. Where PBEsol left other forms near the best there, the lowest few were relaxed in r²SCAN too. That stage found no clearly lower state that is counted. Since the first supercell's size can decide between close structures, one more of them, at a charge of +1, was relaxed in r²SCAN in a larger one too. No clearly lower state came of that.", "Only its likeliest places and some random ones were calculated, so a lower one may have been missed.", "A guest that takes a host atom's site, and leaves that atom between the others, can count as this defect too, but the search often misses such forms. The values aren't compared with those of the two as separate defects, which may cost less.", "Only the nearest neighbours are listed, so longer bonds may be left out.", "Every value leaves out spin–orbit coupling, which in r²SCAN narrows the host's gap by 0.02 eV (1%).", "The host was relaxed with its symmetry kept. On a coarser k-mesh that both codes took, VASP's gap with the supercell's PAW files differs from our DFT code's in HSE06 by −0.077 eV (−2.3%), and in DD-RSH-CAM by −0.089 eV (−2.1%). The conduction-band bottom is set by our DFT code's gap, so depths below it from VASP's cells would change by as much against VASP's own.", "DD-RSH-CAM's share of exact exchange comes from the electronic permittivity in r²SCAN, and wasn't made self-consistent. Fitted to the screening in the random-phase approximation on r²SCAN's bands, its inverse range is 1.43 Å⁻¹.", "The search can still miss a lower structure. In 91 settled defects of a random sample, twelve further random starting structures at each charge that they held lowered the least energy at some Fermi level by over 0.1 eV in 11, in r²SCAN's first supercell. The median of those falls was 0.4 eV (17% of the gap), and the largest 1.9 eV. Counting unstable charges too, 27 of 424 states fell by over 0.1 eV. This record's values include no such further random structures.", "To scale any error here, 0.1 eV is 3% of this crystal's gap in HSE06. The tests and other runs of ours that the methods' notes cite mostly used earlier builds of the programs."], "on r²SCAN": ["Aligned by the mean electrostatic potential, HSE06's valence-band top lies 0.70 eV below r²SCAN's, and its conduction-band bottom 0.39 eV above r²SCAN's, whose gap is 2.24 eV with the supercell's settings. Unless it is said below, a deep level stays put while those edges move, so its depth changes by that edge's shift.", "With r²SCAN, VASP also relaxed the states that are stable or nearly so in a larger supercell, of 130 atoms whose images lie 12.4 Å apart, and corrected them likewise. That changed their energies by −0.01 eV at +1. The results include those changes, while the structures are the first cell's. Any other charge takes the change of the nearest one that was repeated. Counting from the valence-band top, the first cell alone gave (+1/0) shallow, under 0.01 eV from the conduction-band bottom by a hydrogen-like model.", "The level (+1/0) is shallow: no deeper state of its electron was found by a search that began in PBEsol, and a hydrogen-like model with a calculated band mass of 0.89 free-electron masses binds it by under 0.01 eV.", "At a charge of +1, it has 4 O at 2.07 Å and 2 Sr at 2.40 to 2.45 Å.", "With the Fermi level less than 0.06 eV above the valence-band top its energy is below zero, so it would form until it had pushed the Fermi level back.", "In such a compound of Ti, HSE06's gap may be too wide as well as too narrow, and the levels' depths err with it. The edges' error also passes into the formation energies of charged states, and of those with a shallow or localised carrier.", "The chemical potentials rest on energies at 0 K in r²SCAN, by our DFT code, of the elements, the host and any competing phases, each relaxed within its symmetry and searched for lower magnetic states in small cells. Those phases were picked from lists of known and predicted crystals by earlier calculations and learned potentials' estimates, so one may have been missed. Unmeasured cells that seem to be only the host with a little of the guest weren't counted."], "on HSE06": ["Our DFT code then relaxed the perfect cell and two of the defect's structures in HSE06, on the same lattice. The perfect cell's atoms hardly moved. The valence-band top is the perfect cell's highest level, moved by HSE06's step from its k-point to the true top, and the gap of 3.3 eV is HSE06's by our DFT code.", "At each structure's end our DFT code searched for a lower electronic state, with the net spin free. The atoms were held in that search, so it can miss a state that is lower only once they have moved. For the states that count it found none more than 0.03 eV lower.", "With r²SCAN, VASP also relaxed the states that are stable or nearly so in a larger supercell, of 130 atoms whose images lie 12.4 Å apart, and corrected them likewise. That changed their energies by −0.01 eV at +1. HSE06 wasn't run in that cell, and its energies at those charges are given the same changes. Any other charge takes the change of the nearest one that was repeated.", "As the Fermi level rises through the gap, the defect's charge goes from +1 to 0. (+1/0) is shallow: no deeper state of its electron was found, and a hydrogen-like model with a calculated band mass of 0.89 free-electron masses binds it by under 0.01 eV. No negative state was found to be stable in the gap.", "Counting from the valence-band top, the study from r²SCAN's energies, in the same gap, has (+1/0) shallow, under 0.01 eV from the conduction-band bottom by a hydrogen-like model.", "At a charge of +1, it has 4 O at 2.07 Å and 2 Sr at 2.44 to 2.48 Å.", "In HSE06 some of the charge is in a band at a charge of 0, so that state is left out.", "The defect's own relaxation in HSE06 gained 0.03 eV at +1.", "These further numbers aren't settled. A state at a charge of 0 isn't counted, since some of the charge is in a band. If it is counted, then by HSE06's own states, at +1 and 0, (+1/0) lies 0.22 eV inside the conduction band. The energy of so spread an electron depends on the cell. At its one k-point, the perfect crystal's lowest empty level lies 0.43 eV above the conduction-band bottom, and the electron gains up to 0.18 eV by exchange with itself.", "A shallow level's depth isn't the hybrid's own, since the model takes the mass and permittivity that the study in r²SCAN used. In such a compound of Ti, HSE06's gap may be too wide as well as too narrow, and the levels' depths err with it."], "on DD-RSH-CAM": ["Our DFT code then relaxed the perfect cell and two of the defect's structures in DD-RSH-CAM, on the same lattice. The perfect cell's atoms hardly moved. The valence-band top is the perfect cell's highest level, moved by DD-RSH-CAM's step from its k-point to the true top, and the gap of 4.3 eV is DD-RSH-CAM's by our DFT code. DD-RSH-CAM's share of exact exchange falls from 100% at short range to 18% at long range, which is the inverse of the crystal's electronic permittivity, and is half way between at 0.3 Å. Where a band edge is made of d levels whose shell isn't full, DD-RSH-CAM's gap can be far too wide: by 1 to 3 eV in the monoxides from MnO to NiO (Liu et al., 2020, J. Phys.: Condens. Matter 32, 015502). In our tests it is 0.7 eV too wide in TiO₂, whose shell is empty, and in LiCoO₂, whose cobalt has no moment, it is 6.5 eV where HSE06 gives 4.2.", "At each structure's end our DFT code searched for a lower electronic state, with the net spin free. The atoms were held in that search, so it can miss a state that is lower only once they have moved. For the states that count it found none more than 0.03 eV lower.", "With r²SCAN, VASP also relaxed the states that are stable or nearly so in a larger supercell, of 130 atoms whose images lie 12.4 Å apart, and corrected them likewise. That changed their energies by −0.01 eV at +1. DD-RSH-CAM wasn't run in that cell, and its energies at those charges are given the same changes. Any other charge takes the change of the nearest one that was repeated.", "As the Fermi level rises through the gap, the defect's charge goes from +1 to 0. (+1/0) is shallow: no deeper state of its electron was found, and a hydrogen-like model with a calculated band mass of 0.89 free-electron masses binds it by under 0.01 eV. No negative state was found to be stable in the gap.", "Counting from the valence-band top, the study from r²SCAN's energies, in HSE06's gap of 3.3 eV, has (+1/0) shallow, under 0.01 eV from the conduction-band bottom by a hydrogen-like model.", "At a charge of +1, it has 4 O at 2.06 Å and 2 Sr at 2.44 to 2.48 Å.", "In DD-RSH-CAM some of the charge is in a band at a charge of 0, so that state is left out.", "The defect's own relaxation in DD-RSH-CAM gained 0.04 eV at +1.", "These further numbers aren't settled. A state at a charge of 0 isn't counted, since some of the charge is in a band. If it is counted, then by DD-RSH-CAM's own states, at +1 and 0, (+1/0) lies 0.02 eV below the conduction-band bottom. The energy of so spread an electron depends on the cell. At its one k-point, the perfect crystal's lowest empty level lies 0.44 eV above the conduction-band bottom, and the electron gains up to 0.36 eV by exchange with itself.", "A shallow level's depth isn't the hybrid's own, since the model takes the mass and permittivity that the study in r²SCAN used."]}, "run_times": ["HSE06 single point, with a search for lower states, in our DFT code (60 atoms): 207 s on 8 vCPUs (AMD EPYC).", "HSE06 relaxation, with a search for lower states, in our DFT code, 3 runs (60 to 61 atoms): 83 to 927 s each on 8 vCPUs (AMD EPYC).", "HSE06 band edges of the host in our DFT code (5 atoms): 6 s on 16 vCPUs (AMD EPYC).", "DD-RSH-CAM single point, with a search for lower states, in our DFT code (60 atoms): 386 s on 8 vCPUs (AMD EPYC).", "DD-RSH-CAM relaxation, with a search for lower states, in our DFT code, 3 runs (60 to 61 atoms): 120 to 1,176 s each on 8 vCPUs (AMD EPYC, Intel Xeon).", "DD-RSH-CAM band edges of the host in our DFT code (5 atoms): 7 s on 16 vCPUs (AMD EPYC).", "HSE06 single point of a reference in our DFT code (1 atoms): 18 s on 8 vCPUs (AMD EPYC).", "r²SCAN single point, with a search for lower states, in our DFT code, 2 runs (60 to 61 atoms): 37 to 43 s each on 8 vCPUs (AMD EPYC).", "r²SCAN single point of a reference in our DFT code (1 atoms): 4 s on 8 vCPUs (AMD EPYC)."]}